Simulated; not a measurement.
{"material": "amorphous Ge₂₅Se₄₅Te₃₀", "family": "selector and phase-change alloys", "design": {"base": "Se", "second": "Ge", "second_percent": 25, "third": "Te", "third_percent": 30, "fourth": null, "fourth_percent": 0}, "nominal_atomic_percent": {"Ge": 25.0, "Se": 45.0, "Te": 30.0}, "method": "One cell of this glass, which learned potentials quenched from the melt and DFT then relaxed. One cell's values scatter about the glass's. The melts were cooled under a load, which was chosen to bring six trial glasses near their measured densities. So fast a quench leaves more disorder than a real glass has, and the composition may really crystallise or unmix. VASP then calculated the cells in r²SCAN+rVV10 at one k-point, without spin. A cell counts as relaxed if no force is over 0.15 eV/Å. A learned potential proposes how the ions follow a strain or a field, and directions in which it slides are pinned. That can leave one cell's modulus a fifth too high. The moduli are Voigt's averages, an upper bound. Neighbours are counted within 0.4 Å of the sum of their covalent radii but not across four-membered rings, and their means are over the atoms. The mean bond length averages each kind of bond's median. The formation energy is from the elements' crystals and molecules, whose runs had their own cutoff and k-meshes, with no correction. The electrons' responses are plain r²SCAN's. The spectrum is of independent electrons on a finer mesh, with the empty bands raised by HSE06's shift. Tauc's line is fitted where α is 100,000 to 400,000 per cm. The index is at 1550 nm, from that spectrum alone. The index leaves out the defects' absorption, below the Tauc gap or under 0.25 eV in r²SCAN. A nearly gapless cell's index can be a fifth from the others'.", "check_against_measurements": {"summary": "Against measurements on chalcogenide films and glasses, this method's mean error, and its root-mean-square error in a change, were: density 3% low and 4% (32 cases, and 1 with no value); Young's modulus 14% low and 20% (32 cases); index 7% high and 11% (18 cases); dielectric constant κ 4% high and 24% (8 cases, and 2 with no value); Tauc gap 22% low and 29% (27 cases). Over amorphous materials of all sorts, they were 1% high and 2% for 50 bond lengths, and 1% high and 13% for 53 coordination numbers. Between like materials the Tauc gap did no better than predicting no change. There were too few cases to judge dielectric constant κ. No formation energy or thermal conductivity was compared.", "properties": {"density": {"bar": "met", "least_change_taken_as_resolved": "10%"}, "Young's modulus": {"bar": "missed, with an error in a change of 20%, against a bar of 13% and 44% for predicting no change", "least_change_taken_as_resolved": "22%"}, "refractive index": {"bar": "missed, with an error in a change of 11%, against a bar of 3.5% and 22% for predicting no change", "least_change_taken_as_resolved": "13%"}, "mean bond length": {"bar": "missed, with an error in a change of 2.7% among films, against a bar of 2% and 22% for predicting no change", "least_change_taken_as_resolved": "4%"}, "mean coordination number": {"bar": "missed, with an error in a change of 13% (15% among films), against a bar of 10% and 69% for predicting no change", "least_change_taken_as_resolved": "17%"}}, "failed": {"Tauc gap, between like materials": "an error in a change of 29%, against a bar of 9% and 24% for predicting no change"}}, "atoms_in_the_cell": {"Ge": 25, "Se": 45, "Te": 30}, "density_g_per_cm3": 4.624, "youngs_modulus_gpa": 14.449, "mean_coordination": 2.52, "mean_bond_length_angstrom": 2.495, "formation_energy_ev_per_atom": -0.091, "bulk_modulus_gpa": 12.64, "shear_modulus_gpa": 5.517, "failures": [], "structure_from_the_learned_potential": {"cubic_cell_side_angstrom": 14.865, "positions_angstrom": {"Ge": [[6.131, 4.243, 13.654], [9.17, 6.368, 13.989], [6.782, 14.58, 0.883], [13.699, 8.065, 1.63], [2.688, 3.82, 9.201], [11.699, 4.689, 12.233], [4.481, 12.306, 2.465], [13.779, 0.047, 12.047], [7.736, 1.556, 11.256], [0.21, 3.281, 11.976], [13.999, 1.597, 0.455], [11.033, 12.287, 4.086], [8.117, 2.899, 14.538], [3.535, 12.675, 9.272], [5.111, 9.132, 8.883], [12.879, 11.443, 1.099], [0.278, 12.459, 10.904], [4.075, 3.12, 6.626], [4.044, 9.92, 12.246], [0.512, 10.048, 13.649], [6.04, 11.279, 14.796], [10.751, 8.536, 7.391], [10.281, 9.113, 1.562], [2.618, 6.416, 6.751], [8.096, 10.172, 7.629]], "Se": [[4.975, 4.066, 8.642], [5.895, 14.079, 3.051], [8.342, 8.256, 0.443], [3.664, 8.316, 10.548], [13.776, 1.89, 10.562], [2.186, 2.03, 7.685], [1.153, 14.135, 12.349], [2.773, 9.462, 14.199], [7.916, 12.709, 14.751], [13.928, 10.126, 2.792], [11.64, 7.878, 9.484], [9.692, 4.503, 0.524], [14.104, 5.385, 12.014], [9.689, 10.298, 3.576], [7.606, 5.766, 12.355], [11.837, 13.352, 2.045], [2.544, 3.422, 11.485], [1.232, 13.099, 8.804], [5.669, 10.287, 2.086], [0.105, 6.515, 2.865], [7.152, 9.834, 9.809], [11.995, 7.805, 5.507], [1.437, 5.762, 8.704], [6.794, 11.755, 6.503], [12.836, 3.553, 1.069], [0.418, 10.115, 11.258], [8.756, 2.714, 9.425], [9.642, 14.044, 4.89], [12.459, 0.37, 13.976], [10.361, 10.873, 7.671], [3.974, 12.198, 11.572], [1.001, 2.103, 13.942], [5.699, 2.597, 11.832], [14.232, 8.05, 14.182], [11.56, 7.149, 2.011], [12.852, 13.076, 10.881], [14.649, 12.135, 14.557], [11.216, 10.389, 14.683], [3.216, 4.78, 5.135], [6.22, 9.577, 13.158], [13.646, 1.052, 5.808], [8.136, 1.475, 1.649], [9.224, 1.325, 13.036], [8.495, 7.942, 6.835], [11.17, 7.017, 12.962]], "Te": [[11.484, 4.151, 7.458], [2.088, 1.542, 3.231], [1.271, 10.146, 7.572], [8.695, 13.965, 7.458], [4.081, 10.989, 7.19], [2.517, 4.462, 0.978], [7.282, 6.631, 3.897], [14.741, 0.037, 2.367], [4.9, 0.323, 14.003], [5.966, 5.947, 1.566], [4.801, 3.46, 2.141], [5.906, 1.676, 5.534], [8.931, 4.251, 3.812], [12.962, 13.971, 7.213], [7.138, 14.016, 10.237], [7.994, 3.386, 6.235], [10.523, 5.602, 9.767], [2.591, 6.918, 2.259], [2.352, 12.071, 3.933], [10.455, 0.882, 8.763], [1.227, 8.252, 5.606], [13.213, 11.788, 5.522], [13.276, 3.927, 3.562], [4.759, 0.081, 9.114], [3.753, 12.767, 14.791], [5.119, 8.693, 4.863], [2.6, 14.473, 5.202], [11.512, 2.075, 4.604], [13.355, 5.965, 6.646], [5.216, 7.123, 7.129]]}}, "structure_relaxed_by_dft": {"cubic_cell_side_angstrom": 14.892, "positions_angstrom": {"Ge": [[6.094, 4.242, 13.636], [9.172, 6.413, 14.007], [6.822, 14.622, 0.973], [13.745, 8.064, 1.573], [2.686, 3.841, 9.266], [11.651, 4.732, 12.229], [4.564, 12.284, 2.542], [13.812, 0.074, 12.085], [7.738, 1.518, 11.272], [0.19, 3.328, 12.0], [14.028, 1.598, 0.493], [11.082, 12.237, 4.094], [8.104, 2.923, 14.537], [3.56, 12.686, 9.256], [5.097, 9.176, 8.865], [12.932, 11.467, 1.104], [0.312, 12.534, 10.88], [4.086, 3.147, 6.663], [4.065, 10.016, 12.226], [0.523, 10.106, 13.642], [6.093, 11.314, 14.785], [10.745, 8.545, 7.35], [10.339, 9.118, 1.533], [2.54, 6.377, 6.798], [8.105, 10.23, 7.56]], "Se": [[4.974, 4.165, 8.667], [5.987, 14.049, 3.141], [8.374, 8.315, 0.437], [3.664, 8.383, 10.555], [13.758, 1.931, 10.612], [2.239, 2.016, 7.772], [1.177, 14.212, 12.337], [2.794, 9.489, 14.165], [7.932, 12.782, 14.761], [13.967, 10.103, 2.77], [11.608, 7.866, 9.451], [9.691, 4.534, 0.487], [14.076, 5.414, 11.989], [9.711, 10.281, 3.543], [7.58, 5.819, 12.392], [11.868, 13.345, 2.084], [2.542, 3.462, 11.557], [1.238, 13.163, 8.761], [5.731, 10.266, 2.018], [0.129, 6.515, 2.82], [7.139, 9.898, 9.756], [11.904, 7.684, 5.455], [1.351, 5.739, 8.753], [6.841, 11.822, 6.41], [12.796, 3.488, 1.181], [0.464, 10.187, 11.246], [8.811, 2.646, 9.444], [9.686, 13.982, 4.891], [12.496, 0.354, 14.035], [10.374, 10.919, 7.638], [3.946, 12.297, 11.592], [0.976, 2.113, 13.967], [5.71, 2.582, 11.828], [14.323, 8.073, 14.155], [11.606, 7.142, 1.969], [12.894, 13.124, 10.893], [14.7, 12.182, 14.591], [11.312, 10.385, 14.683], [3.145, 4.757, 5.159], [6.253, 9.648, 13.113], [13.767, 0.99, 5.91], [8.129, 1.55, 1.681], [9.228, 1.332, 13.065], [8.485, 7.98, 6.814], [11.166, 7.057, 12.982]], "Te": [[11.487, 4.114, 7.481], [2.166, 1.652, 3.21], [1.296, 10.14, 7.557], [8.747, 13.959, 7.479], [4.1, 11.0, 7.119], [2.453, 4.41, 0.996], [7.291, 6.6, 3.883], [14.882, 0.07, 2.388], [4.807, 0.327, 14.276], [5.931, 6.013, 1.56], [4.805, 3.458, 2.097], [5.905, 1.681, 5.566], [8.925, 4.297, 3.88], [13.011, 13.896, 7.222], [7.185, 14.002, 10.247], [8.013, 3.343, 6.268], [10.448, 5.601, 9.753], [2.644, 6.885, 2.274], [2.4, 12.127, 3.965], [10.511, 0.812, 8.869], [1.167, 8.21, 5.619], [13.273, 11.746, 5.505], [13.302, 3.932, 3.659], [4.791, 0.092, 9.194], [3.785, 12.758, 0.007], [5.018, 8.779, 4.98], [2.596, 14.574, 5.196], [11.645, 2.033, 4.762], [13.334, 5.967, 6.695], [5.134, 7.112, 7.103]]}}, "run_times": ["melt and quench on a learned NEP in LAMMPS, and an anneal on PET-MAD-S 1.6, 6 runs (100 atoms): 862 to 951 s each on 4 vCPUs (AMD EPYC).", "r²SCAN+rVV10 relaxation in VASP, 6 runs (100 atoms): 604 to 1,672 s each on 16 vCPUs (AMD EPYC, Intel Xeon).", "r²SCAN response to a field in VASP, 4 runs (100 atoms): 1,561 to 3,651 s each on 16 vCPUs (AMD EPYC, Intel Xeon).", "r²SCAN+rVV10 force constants in VASP, 4 runs (100 atoms): 445 to 1,096 s each on 16 vCPUs (AMD EPYC, Intel Xeon).", "r²SCAN+rVV10 elastic constants in VASP, 6 runs (100 atoms): 1,148 to 2,560 s each on 16 vCPUs (AMD EPYC, Intel Xeon).", "HSE06 levels in VASP, 4 runs (100 atoms): 242 to 633 s each on 16 vCPUs (AMD EPYC, Intel Xeon).", "r²SCAN optical spectrum in VASP, 4 runs (100 atoms): 549 to 711 s each on 16 vCPUs (AMD EPYC, Intel Xeon)."]}